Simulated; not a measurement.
{"formula": "ZrIn3", "space_group": "Pm-3m", "property": "relaxed structure and formation energy", "method": {"name": "r²SCAN", "program": "dft", "known_error": "On alloys and other crystals with few anions or none in our tests, it missed measured formation enthalpies by 0.05 eV per atom and volumes by 1.5% on average. Its competing phases and elements may have used any of our builds. Put on one zero, their energies agreed within 0.13 meV per atom in nine of ten, but about one magnetic run in fifty ended in another state."}, "notes": ["A learned potential took the relaxation's first steps, and DFT finished it. No distortion of lower symmetry was looked for, except any that an order of spins or orbitals brings, so the crystal may be unstable against one.", "The hull is built from a list of measured and predicted phases of these elements, in the same method. Most of those were relaxed by a learned potential and then loosely by DFT, which in a few left the potential's cell as it was.", "In our tests the cohesive energies of 22 transition metals missed by 0.4 eV per atom on average, and a compound carries its elements' errors in proportion.", "The states at the Fermi level are averaged over about 0.1 eV.", "The formation energy is relative to ω-Zr (lower in r²SCAN than its usual form) and tetragonal In."], "values": {"formation_energy_eV_per_atom": -0.279, "energy_above_hull_meV_per_atom": 56, "cohesive_energy_eV_per_atom": 3.5, "band_gap_eV": 0.0, "states_at_fermi_level_per_eV_per_atom": 0.49, "unenhanced_sommerfeld_coefficient_mJ_per_K2_per_mol_of_atoms": 1.15, "density_g_per_cm3": 8.07, "volume_Å3_per_atom": 22.41, "magnetic_order": "none", "dimensions_of_bonding": 3, "is_polar": false, "nearest_neighbours_Å": {"Zr–In": 3.16}, "neighbours": {"Zr": "12 In at 3.16 Å [cuboctahedron]", "In": "4 Zr at 3.16 Å and 8 In at 3.16 Å [cuboctahedron]"}, "lowest_mixture_of_other_formulas": [{"formula": "Zr2In5", "space_group": "P4/mbm", "share_of_atoms": 0.75, "formation_energy_eV_per_atom": -0.363, "structure_is_by_analogy": true}, {"formula": "ZrIn6", "space_group": "P6_3/mmc", "share_of_atoms": 0.25, "formation_energy_eV_per_atom": -0.219, "structure_is_from": "our own calculations"}], "energy_above_that_mixture_meV_per_atom": 49}, "structure": {"cell": {"a": 4.475}, "sites": [["Zr", "1a", 0, 0, 0], ["In", "3c", 0, 0.5, 0.5]], "relaxed_in": "r²SCAN", "before_relaxation": {"source": "a calculated one from the Alexandria database", "space_group": "Pm-3m", "cell": {"a": 4.503}, "sites": [["Zr", "1a", 0, 0, 0], ["In", "3c", 0, 0.5, 0.5]]}}, "notes_on_the_results": {"notes": ["The crystal lies 56 meV per atom above another structure of this formula, one from the Materials Project in space group I4/mmm. That structure has a formation energy of −0.335 eV per atom and 22.4 Å³ per atom, and is listed with 4 atoms in its primitive cell. On its own mesh of k-points, that structure's gap is zero in r²SCAN.", "The relaxed crystal is itself among the listed phases, one built by analogy with a form of ZrAl₃.", "No lower state came from starting with parallel or opposed spins."]}, "run_times": {"relaxation_and_ground_state": ["The learned potential PET-MAD, first guess at the structure, which DFT may not use (4 atoms): 9 s on 4 vCPUs (Intel Xeon).", "r²SCAN single point, 8 runs: from 5 s (4 atoms, 500 k-points, light settings) to 13 s (8 atoms, 250 k-points, spin-polarised, light settings) on 4 vCPUs (Intel Xeon), summing to 67 s.", "r²SCAN relaxation, 2 runs (4 atoms): 6 s (500 k-points, 2 steps) and 14 s (2,916 k-points, 4 steps) on 4 vCPUs (Intel Xeon).", "r²SCAN single point with band energies (4 atoms, 500 k-points, bands at 118 k-points): 7 s on 4 vCPUs (Intel Xeon).", "Together these used 6.9 vCPU-minutes."]}}